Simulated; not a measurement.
{"formula": "Zn2SnSb2", "space_group": "I4cm", "property": "Mössbauer parameters", "of": {"nucleus": "121Sb"}, "method": {"name": "r²SCAN+rVV10", "program": "dft", "known_error": "In our tests its isomer shifts missed 16 measured ones by 0.5 mm/s on average, and its quadrupole couplings missed 83 measured ones of various elements, three of them Sb's, by 10% in the median."}, "notes": ["The parameters are for atoms at rest. Velocities are for the γ ray of 37.13 keV. The coupling is eQVzz, for the ground level's tabulated quadrupole moment Q of −543 mb (Stone, IAEA, INDC(NDS)-0833, 2021).", "The isomer shift is against InSb, from the density at the nucleus by a straight line that is fitted to the measured shifts of 16 sites. In our tests that line put InSb itself at +0.47 mm/s, and not at zero. How well it ranks similar crystals hasn't been tested.", "Spin–orbit coupling is left out, which can move the gradients at and beside Sn and Sb. In our tests it moved some heavy elements' by next to nothing, and Bi's in Bi₂Se₃ by over half."], "values": {"sites": {"Sb": {"isomer_shift_mm_per_s": -0.01, "quadrupole_coupling_mm_per_s": -2.85, "Vzz_1e21_V_per_m2": 6.49, "asymmetry": 0.77, "Vzz_axis": "at right angles to c"}}}, "structure": {"cell": {"a": 8.463, "c": 6.991}, "sites": [["Zn", "8c", 0.1145, 0.6145, 0], ["Sn", "4a", 0, 0, 0.0719], ["Sb", "8c", 0.1768, 0.6768, 0.6431]], "relaxed_in": "r²SCAN+rVV10", "starting_structure": "a calculated one from the Alexandria database"}, "ground_state": {"method": "r²SCAN+rVV10", "program": "dft", "energy_above_hull_meV_per_atom": 112, "magnetic_order": "none"}, "notes_on_the_results": {"notes": ["By Löwdin's projections, Sb's valence shell holds 1.77 s and 4.08 p electrons, of which the p orbital along the axis of Vzz holds 1.23 electrons, and the two across it 1.42 each on average. These counts move charge from anions to cations, so they compare only between sites with like neighbours, and to about 0.03 electron. In our tests an imbalance of under 0.2 electron followed the gradient poorly. In a few test crystals an s electron was worth about −19 mm/s of shift, and a p electron +1."]}, "run_times": {"this_property": ["r²SCAN+rVV10 single point with electric field gradients, 2 runs (10 atoms): 12 s (9×9×9 k-mesh) and 17 s (12×12×12 k-mesh) on 16 vCPUs (AMD EPYC).", "r²SCAN+rVV10 single point (10 atoms, 7×7×7 k-mesh): 83 s on 4 vCPUs (Intel Xeon).", "Together these used 13 vCPU-minutes."]}}